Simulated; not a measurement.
{"step": "BHF* → BH* + F*", "face": "Ir(211)", "about": "Part of a network of reactions for the thermal atomic layer deposition of Ir on itself. The slab was cut from the crystal at rev-vdW-DF2's lattice (a = 3.859 Å), and is 8.5 Å thick, with its lowest 50% of atoms held. It has (111) terraces three atoms wide, between (100) steps. In rev-vdW-DF2's tests of this slab with Cl, CO and an adatom, a finer k-mesh than the energies' moved an energy of adsorption by up to 0.008 eV (0.4%), a wider cell (where the site was the same) by 0.009 eV (0.5%), and more held layers by 0.02 eV (1.2%), where the percentages are of those energies' mean size.", "method": "Plane-wave PAW DFT in our DFT code. rev-vdW-DF2 made the structures and vibrations, from starts that learned potentials proposed, and r²SCAN+rVV10, optB88-vdW and RPBE are single points on those structures. optB88-vdW is close kin to rev-vdW-DF2, so their agreement shows little, and RPBE has no dispersion, so it binds large fragments too weakly. A star marks what is adsorbed. Each fragment is alone in its cell on a clean face, where a film that grows is crowded and rough. Energies are electronic, with no zero-point energy unless they say so. The slab is Ir72, with its lowest 36 atoms held, in a cell of 1.09 nm² by 25 Å, with a dipole correction. Its k-mesh is 2×2 shifted for structures and 3×3 shifted for energies, which are extrapolated from a Gaussian smearing of 0.2 eV. Each energy had a search for lower electronic states. rev-vdW-DF2's also tested for a magnet, and the other methods have spin only where it found one. Wavenumbers are with the slab held still, so by the reduced mass the stretch of a bond to one of its atoms is too low, by up to about half where that atom is much the lighter. Reactants and products are each at their lowest found, and apart, from runs that aren't among those timed here. Atoms count as bonded within 1.22 times the sum of their covalent radii plus 0.1 Å, and hollows of different stacking aren't told apart.", "search": "The learned potential PET-MAD began 18 scans and 40 guesses with the bonds half made, and refined the lowest, which it also tried at 24 other places. Another learned potential climbed from 32 copies of the lowest tops. DFT tried 3 of the lowest paths, and a lower one may exist. Moves between sites and conformers are taken to be faster than the step. One calculator jumped between all these structures, which is the likely cause of any warning on its trajectory's energy.", "known_errors": ["Against 15 barriers of small molecules on Ru, Rh, Ir and NiAl, derived from measurements (three are those of functionals that match molecular beams, one of them RPBE), the mean absolute error was 0.41 eV (46% of the mean size) in rev-vdW-DF2, 0.50 (55%) in r²SCAN+rVV10, 0.35 (39%) in optB88-vdW and 0.16 (18%) in RPBE. On average rev-vdW-DF2 put the 7 from the gas 0.56 eV (77%) too low, the 5 splittings on the surface 0.29 eV (31%) too low and the 3 recombinations 0.28 eV (22%) too high. In rev-vdW-DF2, 29 differences between them of over 0.2 eV (0.87 on average) were 58% off, and 86% had the right sign. So rev-vdW-DF2 missed our pass mark (0.2 eV and 25%, with differences under 50% off and 85% right in sign). RPBE met it. Trends between faces are barely tested. No measured case had a halogen, a precursor or a large ligand, or was on Mo or a silicide.", "A random 162 steps were searched again on PET-MAD alone, about three times as hard and from another seed. In rev-vdW-DF2 its top was over 0.1 eV lower (about 14% of a typical barrier) in 24, and that much higher in 11. Only 10 of the lower ones were converged saddles that lead to the products, and those were at most 0.5 eV lower.", "As a test of the program alone, VASP made r²SCAN+rVV10 single points on the same structures for 1099 steps of smaller fragments without spin. Its barriers differed from our DFT code's by a mean 0.004 eV (0.6% of their mean size), and by at most 0.03."], "outcome": "The top is a saddle that was converged on DFT's forces, with a negative curvature along its mode. DFT relaxations from its two sides gave the structures before and after it. Those could stop at 0.05 eV/Å, so either may be a shelf and no true minimum.", "top_above_the_reactants_eV": {"rev-vdW-DF2": 0.87, "r²SCAN+rVV10": 0.78, "optB88-vdW": 0.89, "RPBE": 1.03, "range": "0.25 eV, 28% of their mean size (0.11 eV without RPBE)"}, "reaction_energy_eV": {"rev-vdW-DF2": -0.17, "r²SCAN+rVV10": -0.4, "optB88-vdW": -0.05, "RPBE": -0.05, "range": "0.35 eV, 209% of their mean size (0.35 eV without RPBE)", "signs": "agree"}, "rates": {"about": "By transition-state theory, at kT/h over the highest in free energy of the top and the two sides, with no tunnelling, diffusion or count of equivalent paths. Where two fragments meet, a constant is per site, and is to be multiplied by both coverages. The adsorbate's atoms vibrate harmonically on a rigid slab, with imaginary modes and those under 50 cm⁻¹ raised to that, which understates the entropy of what is loosely bound.", "°C": [200, 300, 400], "forward": {"rev-vdW-DF2_zero_point_change_to_the_top_eV": -0.02, "rev-vdW-DF2_prefactor_over_the_top_at_300_°C_per_s": "8.5e+11", "log10_rate_constant_per_s": {"rev-vdW-DF2": [2.8, 4.4, 5.5], "r²SCAN+rVV10": [3.8, 5.3, 6.3], "optB88-vdW": [2.6, 4.3, 5.4], "RPBE": [1.2, 3.0, 4.4], "range": [2.6, 2.3, 1.9], "range_without_RPBE": [1.2, 1.0, 0.9]}}, "backward": {"rev-vdW-DF2_zero_point_change_to_the_top_eV": 0.01, "rev-vdW-DF2_prefactor_over_the_top_at_300_°C_per_s": "5.6e+12", "log10_rate_constant_per_s": {"rev-vdW-DF2": [1.5, 3.5, 4.9], "r²SCAN+rVV10": [0.1, 2.3, 3.9], "optB88-vdW": [2.6, 4.4, 5.6], "RPBE": [1.2, 3.2, 4.6], "range": [2.5, 2.1, 1.7], "range_without_RPBE": [2.5, 2.1, 1.7]}}}, "in_rev-vdW-DF2": {"apart": {"BHF*": "B to 2 Ir", "BH*": "B to 4 Ir", "F*": "F to 2 Ir"}, "along_the_path": {"before": {"eV_against_the_top_on_the_structures_mesh": -0.77, "parting_B1–F3_Å": 1.35, "bonded": "B to 2 Ir"}, "top": {"eV_against_the_top_on_the_structures_mesh": 0.0, "parting_B1–F3_Å": 2.09, "bonded": "B to 2 Ir; F to 1 Ir"}, "after": {"eV_against_the_top_on_the_structures_mesh": -0.93, "parting_B1–F3_Å": 4.53, "bonded": "B to 4 Ir; F to 1 Ir"}}, "at_the_top": {"bonds_to_the_slab_Å": {"B1–Ir(s)": [2.07, 2.08], "F3–Ir(s)": [2.03]}, "own_bonds_Å": {"B1–H2": 1.19}, "bader_charge_e": -0.15, "bader_charges_e": {"B1": 1.02, "H2": -0.55, "F3": -0.61}, "work_function_eV": {"clean": 5.53, "with_it": 5.72}, "d_band_centre_of_the_bonded_atoms_when_clean_eV": -2.01, "largest_move_of_a_slab_atom_Å": 0.23, "wavenumbers_cm-1": "276i 109 158 345 412 589 647 776 2606", "structure_Å": "B1 0.00 0.00 0.88; H2 0.16 0.53 1.93; F3 1.23 -1.57 1.50; Ir(s) 0.17 0.56 -1.12; Ir(s) -1.38 -1.26 -0.02; Ir(s) 0.81 -2.93 0.05"}}, "run_times": ["a search for a fragment's poses with the learned potential PET-MAD (75 atoms): 345 s on 16 vCPUs (Intel Xeon).", "a search for a step's saddles with the learned potential PET-MAD (75 atoms): 1,216 s on 16 vCPUs (AMD EPYC).", "rev-vdW-DF2 search for a saddle and its ends in our DFT code, with the learned potential PET-MAD choosing the steps (75 atoms): 1,035 s on 16 vCPUs (AMD EPYC).", "rev-vdW-DF2 relaxation of a slab in our DFT code (72 atoms): 37 s on 16 vCPUs (AMD EPYC).", "rev-vdW-DF2 single point on a slab in our DFT code, with a search for lower electronic states, 3 runs (72 to 75 atoms): 23 to 508 s each on 16 vCPUs (AMD EPYC).", "r²SCAN+rVV10 single point on a slab in our DFT code, with a search for lower electronic states, 2 runs (72 to 75 atoms): 120 to 581 s each on 16 vCPUs (AMD EPYC, Intel Xeon).", "optB88-vdW single point on a slab in our DFT code, with a search for lower electronic states, 2 runs (72 to 75 atoms): 48 to 83 s each on 16 vCPUs (AMD EPYC).", "RPBE single point on a slab in our DFT code, with a search for lower electronic states, 2 runs (72 to 75 atoms): 37 to 75 s each on 16 vCPUs (AMD EPYC, Intel Xeon).", "searches for saddles and their ends with a learned potential, and not DFT (75 atoms): 19 s on one shared H100.", "rev-vdW-DF2 force constants of an adsorbate by finite differences in our DFT code (75 atoms): 321 s on 16 vCPUs (AMD EPYC)."]}